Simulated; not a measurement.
{"material": "monolayer ZrNCl on Ag(100)", "family": "contacts to monolayer semiconductors", "design": {"channel": "ZrNCl", "contact": "Ag", "face": "(100)"}, "system": "monolayer ZrNCl on Ag(100)", "channel": "ZrNCl", "contact": "Ag", "contact_structure": "fcc", "contact_face": "(100)", "method": "One unstrained sheet on a slab of the contact, relaxed in r²SCAN+rVV10 by our DFT code, with 0.1 eV of Gaussian smearing, from a structure that the learned potential PET-MAD had chosen and relaxed. The free sheet's HSE06 band edges, with spin–orbit shifts from r²SCAN in VASP, are placed by the electrostatic potential at the sheet's innermost atoms. The values are the cells' weighted mean.", "check_against_measurements": {"summary": "Against published spectra of 18 monolayers on clean conductors (such as those of Bruix et al.), hole barriers were 0.20 eV off (root mean square, and 0.64 at worst), and the change from one channel to another 0.13 eV off, while three monolayer transistors' electron barriers (Xing et al. and Liu et al.) were 0.16 to 0.63 eV under the calculated ones. The change from one contact to another is much less sure: in those spectra it was 0.23 eV off, no better than predicting no change (0.20), and in devices, mostly of thicker flakes that were calculated as one sheet, it was 0.34 eV off against 0.42, a gain that rests on one laboratory's series, with only 5 of 14 large calculated changes measured at half their size or more. One more measured contact gave no result, as its relaxation didn't settle. A later comparison, with one spectrum each of MoSSe, WSSe, PtTe₂, phosphorene, arsenene and PbI₂ (such as that of Sakano et al.), was worse: their hole barriers were 0.38 eV off (0.73 for phosphorene), and a change of channel 0.41 eV, against 0.73 for predicting none. Beyond those, only the dichalcogenides of Mo and W, PtSe₂, InSe and GaSe were compared. The other properties, the metallic compounds and most of the other contacts weren't.", "properties": {"electron barrier": {"bar": "missed, with an error of 0.23 eV in a change of contact in spectra, against 0.20 for predicting no change, though it met the bar in devices and, over all the spectra, for a change of channel", "least_change_taken_as_resolved": "0.45 eV"}, "hole barrier": {"bar": "missed, with an error of 0.23 eV in a change of contact in spectra, against 0.20 for predicting no change, though it met the bar in devices and, over all the spectra, for a change of channel", "least_change_taken_as_resolved": "0.45 eV"}}, "failed": {"a barrier's change between two contacts, against spectra": "an error in a change of 0.23 eV, against a bar of 0.40 and 0.20 for predicting no change, though it beat that against devices"}}, "limits": "This is an ideal, clean and static contact to an undoped sheet, unlike a metal that is evaporated straight onto one. The free sheet's edges are moved rigidly, which leaves out the contact's screening of the gap and the mixing of their states. Barriers read from transistors can be far lower. Only pure Fe, Co and Ni have spin, and no charge density wave is looked for, though a contact's free top layer can relax into one. The sheet can shift one thin slab's work function by up to about 0.3 eV.", "definitions": "The electron barrier is the sheet's conduction edge less the Fermi level, and the hole barrier the Fermi level less its valence edge. The spacing is between the two facing planes of atoms. The work of separation parts the two without letting either relax.", "free_sheet": {"structure": "β", "lattice_A": [3.604, 3.604], "ionisation_energy_eV": 7.379, "electron_affinity_eV": 4.498}, "values": {"electron_barrier_eV": 0.117, "hole_barrier_eV": 2.764, "work_function_of_slab_underside_eV": 4.31, "vacuum_level_change_on_adding_sheet_eV": 0.387, "rigid_work_of_separation_J_per_m2": 0.431, "spacing_between_outer_planes_A": 2.878}, "cells": [{"contact_thickness": "5 planes", "contact_strains": [0.0271, -0.0116], "area_A2": 168.7, "weight": 0.5, "values": {"electron_barrier_eV": 0.117, "hole_barrier_eV": 2.764, "work_function_of_slab_underside_eV": 4.285, "vacuum_level_change_on_adding_sheet_eV": 0.412, "rigid_work_of_separation_J_per_m2": 0.426, "spacing_between_outer_planes_A": 2.88}, "largest_force_eV_per_A": 0.01, "structure_from_learned_potential": {"cell_A": [[-3.604, 12.483, 0.0], [-12.613, -3.121, 0.0], [0.0, 0.0, 31.265]], "symbols": ["Zr", "Zr", "N", "N", "Cl", "Cl", "Zr", "Zr", "N", "N", "Cl", "Cl", "Zr", "Zr", "N", "N", "Cl", "Cl", "Zr", "Zr", "N", "N", "Cl", "Cl", "Zr", "Zr", "N", "N", "Cl", "Cl", "Zr", "Zr", "N", "N", "Cl", "Cl", "Zr", "Zr", "N", "N", "Cl", "Cl", "Zr", "Zr", "N", "N", "Cl", "Cl", "Zr", "Zr", "N", "N", "Cl", "Cl", "Zr", "Zr", "N", "N", "Cl", "Cl", "Zr", "Zr", "N", "N", "Cl", "Cl", "Zr", "Zr", "N", "N", "Cl", "Cl", "Zr", "Zr", "N", "N", "Cl", "Cl", "Zr", "Zr", "N", "N", "Cl", "Cl", "Zr", "Zr", "N", "N", "Cl", "Cl", "Ag", "Ag", "Ag", "Ag", "Ag", "Ag", "Ag", "Ag", "Ag", "Ag", "Ag", "Ag", "Ag", "Ag", "Ag", "Ag", "Ag", "Ag", "Ag", "Ag", "Ag", "Ag", "Ag", "Ag", "Ag", "Ag", "Ag", "Ag", "Ag", "Ag", "Ag", "Ag", "Ag", "Ag", "Ag", "Ag", "Ag", "Ag", "Ag", "Ag", "Ag", "Ag", "Ag", "Ag", "Ag", "Ag", "Ag", "Ag", "Ag", "Ag", "Ag", "Ag", "Ag", "Ag", "Ag", "Ag", "Ag", "Ag", "Ag", "Ag", "Ag", "Ag", "Ag", "Ag", "Ag", "Ag", "Ag", "Ag", "Ag", "Ag", "Ag", "Ag", "Ag", "Ag", "Ag", "Ag", "Ag", "Ag", "Ag", "Ag", "Ag", "Ag", "Ag", "Ag", "Ag", "Ag", "Ag", "Ag", "Ag", "Ag", "Ag", "Ag", "Ag", "Ag", "Ag", "Ag", "Ag", "Ag", "Ag", "Ag"], "positions_A": [[-15.654, 8.559, 22.466], [-13.854, 9.6, 19.859], [-15.655, 8.555, 20.27], [-13.853, 9.598, 22.0], [-15.658, 10.639, 24.262], [-15.654, 10.633, 17.978], [-17.456, 11.68, 22.465], [-15.657, 12.723, 19.855], [-17.457, 11.678, 20.268], [-15.657, 12.72, 21.999], [-17.46, 13.759, 24.263], [-17.454, 13.762, 17.982], [-19.258, 14.802, 22.466], [-17.459, 15.84, 19.856], [-19.259, 14.801, 20.269], [-17.458, 15.84, 22.0], [-19.262, 16.879, 24.265], [-19.264, 16.885, 17.976], [-12.051, 8.558, 22.466], [-10.252, 9.602, 19.859], [-12.052, 8.554, 20.269], [-10.251, 9.599, 22.0], [-12.055, 10.639, 24.262], [-12.054, 10.634, 17.986], [-13.854, 11.681, 22.465], [-12.054, 12.72, 19.858], [-13.856, 11.68, 20.269], [-12.054, 12.72, 22.0], [-13.857, 13.758, 24.263], [-13.854, 13.766, 17.984], [-15.655, 14.802, 22.466], [-13.853, 15.837, 19.858], [-15.656, 14.803, 20.269], [-13.852, 15.838, 22.001], [-15.658, 16.878, 24.264], [-15.657, 16.888, 17.979], [-17.456, 17.92, 22.467], [-15.654, 18.958, 19.862], [-17.457, 17.92, 20.27], [-15.654, 18.958, 22.002], [-17.46, 20.001, 24.264], [-17.462, 19.997, 17.98], [-8.448, 8.559, 22.466], [-6.649, 9.599, 19.86], [-8.45, 8.557, 20.27], [-6.648, 9.598, 22.001], [-8.452, 10.639, 24.263], [-8.456, 10.639, 17.983], [-10.25, 11.681, 22.465], [-8.449, 12.718, 19.854], [-10.251, 11.682, 20.27], [-8.448, 12.719, 21.999], [-10.253, 13.758, 24.263], [-10.25, 13.765, 17.978], [-12.05, 14.801, 22.466], [-10.248, 15.838, 19.861], [-12.049, 14.802, 20.27], [-10.247, 15.838, 22.002], [-12.054, 16.879, 24.264], [-12.046, 16.884, 17.981], [-13.851, 17.92, 22.467], [-12.05, 18.961, 19.86], [-13.851, 17.918, 20.269], [-12.05, 18.96, 22.002], [-13.856, 20.001, 24.263], [-13.853, 19.994, 17.979], [-4.845, 8.56, 22.468], [-3.044, 9.596, 19.862], [-4.846, 8.559, 20.271], [-3.043, 9.596, 22.003], [-4.848, 10.638, 24.264], [-4.853, 10.638, 17.981], [-6.646, 11.681, 22.465], [-4.844, 12.718, 19.86], [-6.646, 11.68, 20.269], [-4.843, 12.718, 22.001], [-6.649, 13.759, 24.263], [-6.645, 13.76, 17.97], [-8.445, 14.8, 22.465], [-6.646, 15.841, 19.859], [-8.444, 14.799, 20.268], [-6.645, 15.84, 22.0], [-8.45, 16.879, 24.264], [-8.441, 16.881, 17.98], [-10.248, 17.921, 22.467], [-8.449, 18.962, 19.861], [-10.248, 17.918, 20.27], [-8.448, 18.961, 22.002], [-10.253, 20.001, 24.264], [-10.251, 19.999, 17.977], [-5.764, 10.615, 15.139], [-3.783, 8.428, 15.133], [-1.799, 6.24, 15.142], [-7.927, 8.744, 15.123], [-5.946, 6.554, 15.133], [-3.961, 4.372, 15.139], [-1.98, 2.188, 15.128], [0.005, 0.002, 15.13], [-12.069, 9.055, 15.124], [-10.088, 6.863, 15.139], [-8.103, 4.681, 15.141], [-6.12, 2.492, 15.13], [-4.14, 0.31, 15.148], [-14.235, 7.176, 15.14], [-12.251, 4.995, 15.138], [-10.268, 2.805, 15.137], [-8.286, 0.621, 15.128], [-6.303, -1.553, 15.128], [-12.433, 0.937, 15.138], [-10.449, -1.238, 15.124], [-2.072, 0.156, 13.133], [-3.694, 10.455, 13.133], [-14.324, 5.149, 13.133], [-7.838, 10.767, 13.133], [-5.856, 8.582, 13.133], [-3.874, 6.398, 13.133], [-1.892, 4.213, 13.133], [-12.523, -1.092, 13.133], [-8.378, -1.404, 13.133], [-10.0, 8.894, 13.133], [-8.018, 6.71, 13.133], [-6.036, 4.525, 13.133], [-4.054, 2.341, 13.133], [-14.144, 9.206, 13.133], [-12.162, 7.022, 13.133], [-10.18, 4.837, 13.133], [-8.198, 2.653, 13.133], [-6.216, 0.468, 13.133], [-12.342, 2.965, 13.133], [-10.36, 0.78, 13.133], [-1.982, 2.185, 11.069], [0.0, 0.0, 11.069], [-14.234, 7.178, 11.069], [-4.144, 0.312, 11.069], [-5.766, 10.611, 11.069], [-3.784, 8.426, 11.069], [-1.802, 6.242, 11.069], [-12.433, 0.936, 11.069], [-8.288, 0.624, 11.069], [-6.306, -1.56, 11.069], [-7.928, 8.738, 11.069], [-5.946, 6.554, 11.069], [-3.964, 4.369, 11.069], [-10.451, -1.248, 11.069], [-12.072, 9.05, 11.069], [-10.09, 6.866, 11.069], [-8.108, 4.681, 11.069], [-6.126, 2.497, 11.069], [-12.252, 4.993, 11.069], [-10.27, 2.809, 11.069], [-1.892, 4.213, 9.005], [-12.523, -1.092, 9.005], [-14.144, 9.206, 9.005], [-4.054, 2.341, 9.005], [-2.072, 0.156, 9.005], [-3.694, 10.455, 9.005], [-14.324, 5.149, 9.005], [-12.342, 2.965, 9.005], [-8.198, 2.653, 9.005], [-6.216, 0.468, 9.005], [-7.838, 10.767, 9.005], [-5.856, 8.582, 9.005], [-3.874, 6.398, 9.005], [-10.36, 0.78, 9.005], [-8.378, -1.404, 9.005], [-10.0, 8.894, 9.005], [-8.018, 6.71, 9.005], [-6.036, 4.525, 9.005], [-12.162, 7.022, 9.005], [-10.18, 4.837, 9.005], [-14.415, 3.121, 7.0], [-12.433, 0.936, 7.0], [-10.451, -1.248, 7.0], [-3.964, 4.369, 7.0], [-1.982, 2.185, 7.0], [0.0, 0.0, 7.0], [-14.234, 7.178, 7.0], [-12.252, 4.993, 7.0], [-8.108, 4.681, 7.0], [-6.126, 2.497, 7.0], [-4.144, 0.312, 7.0], [-5.766, 10.611, 7.0], [-3.784, 8.426, 7.0], [-10.27, 2.809, 7.0], [-8.288, 0.624, 7.0], [-6.306, -1.56, 7.0], [-7.928, 8.738, 7.0], [-5.946, 6.554, 7.0], [-12.072, 9.05, 7.0], [-10.09, 6.866, 7.0]]}, "structure_after_dft": {"cell_A": [[-3.604, 12.483, 0.0], [-12.613, -3.121, 0.0], [0.0, 0.0, 31.265]], "symbols": ["Zr", "Zr", "N", "N", "Cl", "Cl", "Zr", "Zr", "N", "N", "Cl", "Cl", "Zr", "Zr", "N", "N", "Cl", "Cl", "Zr", "Zr", "N", "N", "Cl", "Cl", "Zr", "Zr", "N", "N", "Cl", "Cl", "Zr", "Zr", "N", "N", "Cl", "Cl", "Zr", "Zr", "N", "N", "Cl", "Cl", "Zr", "Zr", "N", "N", "Cl", "Cl", "Zr", "Zr", "N", "N", "Cl", "Cl", "Zr", "Zr", "N", "N", "Cl", "Cl", "Zr", "Zr", "N", "N", "Cl", "Cl", "Zr", "Zr", "N", "N", "Cl", "Cl", "Zr", "Zr", "N", "N", "Cl", "Cl", "Zr", "Zr", "N", "N", "Cl", "Cl", "Zr", "Zr", "N", "N", "Cl", "Cl", "Ag", "Ag", "Ag", "Ag", "Ag", "Ag", "Ag", "Ag", "Ag", "Ag", "Ag", "Ag", "Ag", "Ag", "Ag", "Ag", "Ag", "Ag", "Ag", "Ag", "Ag", "Ag", "Ag", "Ag", "Ag", "Ag", "Ag", "Ag", "Ag", "Ag", "Ag", "Ag", "Ag", "Ag", "Ag", "Ag", "Ag", "Ag", "Ag", "Ag", "Ag", "Ag", "Ag", "Ag", "Ag", "Ag", "Ag", "Ag", "Ag", "Ag", "Ag", "Ag", "Ag", "Ag", "Ag", "Ag", "Ag", "Ag", "Ag", "Ag", "Ag", "Ag", "Ag", "Ag", "Ag", "Ag", "Ag", "Ag", "Ag", "Ag", "Ag", "Ag", "Ag", "Ag", "Ag", "Ag", "Ag", "Ag", "Ag", "Ag", "Ag", "Ag", "Ag", "Ag", "Ag", "Ag", "Ag", "Ag", "Ag", "Ag", "Ag", "Ag", "Ag", "Ag", "Ag", "Ag", "Ag", "Ag", "Ag", "Ag"], "positions_A": [[-15.657, 8.556, 22.434], [-13.855, 9.597, 19.832], [-15.656, 8.554, 20.254], [-13.855, 9.596, 21.984], [-15.657, 10.635, 24.24], [-15.652, 10.631, 17.976], [-17.457, 11.676, 22.435], [-15.656, 12.719, 19.836], [-17.456, 11.676, 20.254], [-15.656, 12.718, 21.987], [-17.458, 13.756, 24.243], [-17.453, 13.761, 17.979], [-19.26, 14.798, 22.437], [-17.458, 15.837, 19.837], [-19.26, 14.799, 20.256], [-17.458, 15.838, 21.989], [-19.261, 16.879, 24.242], [-19.265, 16.881, 17.976], [-12.053, 8.556, 22.434], [-10.253, 9.598, 19.832], [-12.053, 8.553, 20.254], [-10.252, 9.597, 21.984], [-12.053, 10.636, 24.24], [-12.055, 10.631, 17.978], [-13.855, 11.676, 22.436], [-12.054, 12.719, 19.835], [-13.856, 11.678, 20.255], [-12.054, 12.718, 21.987], [-13.854, 13.756, 24.243], [-13.853, 13.764, 17.98], [-15.656, 14.798, 22.439], [-13.853, 15.836, 19.839], [-15.656, 14.8, 20.259], [-13.853, 15.837, 21.99], [-15.656, 16.878, 24.243], [-15.657, 16.881, 17.98], [-17.458, 17.918, 22.437], [-15.655, 18.956, 19.836], [-17.458, 17.917, 20.258], [-15.656, 18.958, 21.987], [-17.459, 20.0, 24.24], [-17.459, 19.994, 17.979], [-8.45, 8.556, 22.434], [-6.649, 9.597, 19.833], [-8.451, 8.555, 20.254], [-6.649, 9.597, 21.984], [-8.45, 10.636, 24.24], [-8.457, 10.636, 17.977], [-10.252, 11.677, 22.435], [-8.45, 12.717, 19.834], [-10.253, 11.68, 20.255], [-8.45, 12.717, 21.985], [-10.25, 13.757, 24.242], [-10.249, 13.764, 17.977], [-12.051, 14.798, 22.438], [-10.248, 15.836, 19.836], [-12.05, 14.799, 20.259], [-10.248, 15.838, 21.987], [-12.05, 16.879, 24.243], [-12.049, 16.88, 17.981], [-13.853, 17.918, 22.437], [-12.051, 18.958, 19.835], [-13.852, 17.916, 20.258], [-12.051, 18.959, 21.986], [-13.854, 20.0, 24.24], [-13.856, 19.991, 17.978], [-4.847, 8.556, 22.436], [-3.044, 9.594, 19.835], [-4.848, 8.557, 20.255], [-3.044, 9.596, 21.986], [-4.847, 10.637, 24.24], [-4.851, 10.636, 17.977], [-6.648, 11.677, 22.434], [-4.846, 12.717, 19.833], [-6.648, 11.678, 20.254], [-4.846, 12.717, 21.984], [-6.647, 13.757, 24.24], [-6.642, 13.759, 17.974], [-8.447, 14.798, 22.436], [-6.645, 15.839, 19.834], [-8.446, 14.797, 20.256], [-6.645, 15.839, 21.986], [-8.447, 16.879, 24.242], [-8.442, 16.879, 17.978], [-10.249, 17.919, 22.436], [-8.448, 18.96, 19.834], [-10.249, 17.917, 20.256], [-8.448, 18.96, 21.986], [-10.251, 20.0, 24.24], [-10.254, 19.995, 17.975], [-5.762, 10.612, 15.103], [-3.782, 8.424, 15.099], [-1.804, 6.238, 15.093], [-7.927, 8.743, 15.094], [-5.949, 6.556, 15.098], [-3.968, 4.369, 15.103], [-1.983, 2.186, 15.098], [0.002, 0.005, 15.097], [-12.072, 9.06, 15.095], [-10.091, 6.87, 15.101], [-8.109, 4.679, 15.101], [-6.125, 2.491, 15.098], [-4.142, 0.31, 15.096], [-14.233, 7.181, 15.101], [-12.252, 4.989, 15.101], [-10.27, 2.8, 15.093], [-8.287, 0.62, 15.095], [-6.303, -1.558, 15.1], [-12.436, 0.935, 15.096], [-10.451, -1.243, 15.097], [-2.072, 0.156, 13.119], [-3.694, 10.455, 13.119], [-14.324, 5.149, 13.119], [-7.838, 10.767, 13.119], [-5.856, 8.582, 13.119], [-3.874, 6.398, 13.119], [-1.892, 4.213, 13.119], [-12.523, -1.092, 13.119], [-8.378, -1.404, 13.119], [-10.0, 8.894, 13.119], [-8.018, 6.71, 13.119], [-6.036, 4.525, 13.119], [-4.054, 2.341, 13.119], [-14.144, 9.206, 13.119], [-12.162, 7.022, 13.119], [-10.18, 4.837, 13.119], [-8.198, 2.653, 13.119], [-6.216, 0.468, 13.119], [-12.342, 2.965, 13.119], [-10.36, 0.78, 13.119], [-1.982, 2.185, 11.086], [0.0, 0.0, 11.086], [-14.234, 7.178, 11.086], [-4.144, 0.312, 11.086], [-5.766, 10.611, 11.086], [-3.784, 8.426, 11.086], [-1.802, 6.242, 11.086], [-12.433, 0.936, 11.086], [-8.288, 0.624, 11.086], [-6.306, -1.56, 11.086], [-7.928, 8.738, 11.086], [-5.946, 6.554, 11.086], [-3.964, 4.369, 11.086], [-10.451, -1.248, 11.086], [-12.072, 9.05, 11.086], [-10.09, 6.866, 11.086], [-8.108, 4.681, 11.086], [-6.126, 2.497, 11.086], [-12.252, 4.993, 11.086], [-10.27, 2.809, 11.086], [-1.892, 4.213, 9.059], [-12.523, -1.092, 9.059], [-14.144, 9.206, 9.059], [-4.054, 2.341, 9.059], [-2.072, 0.156, 9.059], [-3.694, 10.455, 9.059], [-14.324, 5.149, 9.059], [-12.342, 2.965, 9.059], [-8.198, 2.653, 9.059], [-6.216, 0.468, 9.059], [-7.838, 10.767, 9.059], [-5.856, 8.582, 9.059], [-3.874, 6.398, 9.059], [-10.36, 0.78, 9.059], [-8.378, -1.404, 9.059], [-10.0, 8.894, 9.059], [-8.018, 6.71, 9.059], [-6.036, 4.525, 9.059], [-12.162, 7.022, 9.059], [-10.18, 4.837, 9.059], [-14.415, 3.121, 7.076], [-12.433, 0.936, 7.076], [-10.451, -1.248, 7.076], [-3.964, 4.369, 7.076], [-1.982, 2.185, 7.076], [0.0, 0.0, 7.076], [-14.234, 7.178, 7.076], [-12.252, 4.993, 7.076], [-8.108, 4.681, 7.076], [-6.126, 2.497, 7.076], [-4.144, 0.312, 7.076], [-5.766, 10.611, 7.076], [-3.784, 8.426, 7.076], [-10.27, 2.809, 7.076], [-8.288, 0.624, 7.076], [-6.306, -1.56, 7.076], [-7.928, 8.738, 7.076], [-5.946, 6.554, 7.076], [-12.072, 9.05, 7.076], [-10.09, 6.866, 7.076]]}}, {"contact_thickness": "6 planes", "contact_strains": [0.0271, -0.0116], "area_A2": 168.7, "weight": 0.5, "values": {"electron_barrier_eV": 0.117, "hole_barrier_eV": 2.764, "work_function_of_slab_underside_eV": 4.335, "vacuum_level_change_on_adding_sheet_eV": 0.361, "rigid_work_of_separation_J_per_m2": 0.435, "spacing_between_outer_planes_A": 2.876}, "largest_force_eV_per_A": 0.009, "structure_from_learned_potential": {"cell_A": [[-3.604, 12.483, 0.0], [-12.613, -3.121, 0.0], [0.0, 0.0, 33.324]], "symbols": ["Zr", "Zr", "N", "N", "Cl", "Cl", "Zr", "Zr", "N", "N", "Cl", "Cl", "Zr", "Zr", "N", "N", "Cl", "Cl", "Zr", "Zr", "N", "N", "Cl", "Cl", "Zr", "Zr", "N", "N", "Cl", "Cl", "Zr", "Zr", "N", "N", "Cl", "Cl", "Zr", "Zr", "N", "N", "Cl", "Cl", "Zr", "Zr", "N", "N", "Cl", "Cl", "Zr", "Zr", "N", "N", "Cl", "Cl", "Zr", "Zr", "N", "N", "Cl", "Cl", "Zr", "Zr", "N", "N", "Cl", "Cl", "Zr", "Zr", "N", "N", "Cl", "Cl", "Zr", "Zr", "N", "N", "Cl", "Cl", "Zr", "Zr", "N", "N", "Cl", "Cl", "Zr", "Zr", "N", "N", "Cl", "Cl", "Ag", "Ag", "Ag", "Ag", "Ag", "Ag", "Ag", "Ag", "Ag", "Ag", "Ag", "Ag", "Ag", "Ag", "Ag", "Ag", "Ag", "Ag", "Ag", "Ag", "Ag", "Ag", "Ag", "Ag", "Ag", "Ag", "Ag", "Ag", "Ag", "Ag", "Ag", "Ag", "Ag", "Ag", "Ag", "Ag", "Ag", "Ag", "Ag", "Ag", "Ag", "Ag", "Ag", "Ag", "Ag", "Ag", "Ag", "Ag", "Ag", "Ag", "Ag", "Ag", "Ag", "Ag", "Ag", "Ag", "Ag", "Ag", "Ag", "Ag", "Ag", "Ag", "Ag", "Ag", "Ag", "Ag", "Ag", "Ag", "Ag", "Ag", "Ag", "Ag", "Ag", "Ag", "Ag", "Ag", "Ag", "Ag", "Ag", "Ag", "Ag", "Ag", "Ag", "Ag", "Ag", "Ag", "Ag", "Ag", "Ag", "Ag", "Ag", "Ag", "Ag", "Ag", "Ag", "Ag", "Ag", "Ag", "Ag", "Ag", "Ag", "Ag", "Ag", "Ag", "Ag", "Ag", "Ag", "Ag", "Ag", "Ag", "Ag", "Ag", "Ag", "Ag", "Ag", "Ag", "Ag", "Ag", "Ag", "Ag"], "positions_A": [[-15.654, 8.557, 24.525], [-13.854, 9.599, 21.918], [-15.655, 8.554, 22.329], [-13.853, 9.596, 24.059], [-15.658, 10.637, 26.322], [-15.655, 10.632, 20.038], [-17.456, 11.679, 24.524], [-15.658, 12.722, 21.916], [-17.457, 11.676, 22.328], [-15.657, 12.72, 24.059], [-17.46, 13.758, 26.323], [-17.454, 13.761, 20.042], [-19.258, 14.8, 24.526], [-17.459, 15.838, 21.915], [-19.26, 14.8, 22.329], [-17.458, 15.838, 24.059], [-19.262, 16.878, 26.324], [-19.264, 16.884, 20.035], [-12.051, 8.556, 24.524], [-10.252, 9.6, 21.918], [-12.052, 8.552, 22.328], [-10.252, 9.598, 24.059], [-12.056, 10.637, 26.321], [-12.054, 10.633, 20.046], [-13.854, 11.679, 24.524], [-12.055, 12.72, 21.917], [-13.856, 11.678, 22.329], [-12.054, 12.719, 24.058], [-13.857, 13.757, 26.322], [-13.854, 13.764, 20.044], [-15.655, 14.8, 24.525], [-13.852, 15.836, 21.917], [-15.656, 14.802, 22.329], [-13.852, 15.837, 24.06], [-15.658, 16.877, 26.323], [-15.657, 16.886, 20.038], [-17.456, 17.919, 24.526], [-15.654, 18.956, 21.92], [-17.457, 17.918, 22.329], [-15.654, 18.956, 24.061], [-17.46, 19.999, 26.322], [-17.462, 19.996, 20.039], [-8.449, 8.558, 24.525], [-6.649, 9.598, 21.919], [-8.45, 8.555, 22.329], [-6.648, 9.597, 24.06], [-8.453, 10.637, 26.322], [-8.456, 10.638, 20.043], [-10.25, 11.68, 24.524], [-8.449, 12.717, 21.913], [-10.252, 11.68, 22.329], [-8.448, 12.717, 24.058], [-10.253, 13.756, 26.322], [-10.25, 13.764, 20.038], [-12.05, 14.8, 24.525], [-10.248, 15.837, 21.92], [-12.049, 14.801, 22.329], [-10.247, 15.837, 24.061], [-12.054, 16.877, 26.323], [-12.046, 16.882, 20.039], [-13.851, 17.919, 24.525], [-12.05, 18.959, 21.918], [-13.85, 17.916, 22.328], [-12.05, 18.958, 24.06], [-13.856, 19.999, 26.322], [-13.853, 19.992, 20.038], [-4.845, 8.558, 24.527], [-3.044, 9.595, 21.921], [-4.847, 8.558, 22.331], [-3.043, 9.595, 24.062], [-4.848, 10.637, 26.323], [-4.853, 10.637, 20.04], [-6.646, 11.679, 24.524], [-4.844, 12.717, 21.919], [-6.646, 11.678, 22.328], [-4.844, 12.717, 24.06], [-6.649, 13.758, 26.322], [-6.645, 13.759, 20.03], [-8.445, 14.798, 24.524], [-6.646, 15.84, 21.918], [-8.444, 14.797, 22.328], [-6.645, 15.839, 24.06], [-8.45, 16.878, 26.323], [-8.441, 16.88, 20.04], [-10.248, 17.92, 24.526], [-8.449, 18.961, 21.92], [-10.247, 17.917, 22.329], [-8.448, 18.96, 24.061], [-10.254, 20.0, 26.323], [-10.251, 19.998, 20.037], [-5.764, 10.615, 17.193], [-3.784, 8.428, 17.187], [-1.801, 6.24, 17.197], [-7.928, 8.744, 17.177], [-5.947, 6.554, 17.186], [-3.962, 4.372, 17.193], [-1.98, 2.189, 17.183], [0.005, 0.002, 17.184], [-12.069, 9.055, 17.177], [-10.088, 6.862, 17.193], [-8.104, 4.681, 17.195], [-6.121, 2.492, 17.183], [-4.14, 0.309, 17.202], [-14.235, 7.176, 17.195], [-12.252, 4.995, 17.192], [-10.269, 2.805, 17.192], [-8.286, 0.621, 17.183], [-6.304, -1.552, 17.182], [-12.434, 0.938, 17.183], [-10.449, -1.238, 17.178], [-2.072, 0.156, 15.187], [-3.694, 10.455, 15.187], [-14.324, 5.149, 15.187], [-7.838, 10.767, 15.187], [-5.856, 8.582, 15.187], [-3.874, 6.398, 15.187], [-1.892, 4.213, 15.187], [-12.523, -1.092, 15.187], [-8.378, -1.404, 15.187], [-10.0, 8.894, 15.187], [-8.018, 6.71, 15.187], [-6.036, 4.525, 15.187], [-4.054, 2.341, 15.187], [-14.144, 9.206, 15.187], [-12.162, 7.022, 15.187], [-10.18, 4.837, 15.187], [-8.198, 2.653, 15.187], [-6.216, 0.468, 15.187], [-12.342, 2.965, 15.187], [-10.36, 0.78, 15.187], [-1.982, 2.185, 13.124], [0.0, 0.0, 13.124], [-14.234, 7.178, 13.124], [-4.144, 0.312, 13.124], [-5.766, 10.611, 13.124], [-3.784, 8.426, 13.124], [-1.802, 6.242, 13.124], [-12.433, 0.936, 13.124], [-8.288, 0.624, 13.124], [-6.306, -1.56, 13.124], [-7.928, 8.738, 13.124], [-5.946, 6.554, 13.124], [-3.964, 4.369, 13.124], [-10.451, -1.248, 13.124], [-12.072, 9.05, 13.124], [-10.09, 6.866, 13.124], [-8.108, 4.681, 13.124], [-6.126, 2.497, 13.124], [-12.252, 4.993, 13.124], [-10.27, 2.809, 13.124], [-1.892, 4.213, 11.068], [-12.523, -1.092, 11.068], [-14.144, 9.206, 11.068], [-4.054, 2.341, 11.068], [-2.072, 0.156, 11.068], [-3.694, 10.455, 11.068], [-14.324, 5.149, 11.068], [-12.342, 2.965, 11.068], [-8.198, 2.653, 11.068], [-6.216, 0.468, 11.068], [-7.838, 10.767, 11.068], [-5.856, 8.582, 11.068], [-3.874, 6.398, 11.068], [-10.36, 0.78, 11.068], [-8.378, -1.404, 11.068], [-10.0, 8.894, 11.068], [-8.018, 6.71, 11.068], [-6.036, 4.525, 11.068], [-12.162, 7.022, 11.068], [-10.18, 4.837, 11.068], [-14.415, 3.121, 9.006], [-12.433, 0.936, 9.006], [-10.451, -1.248, 9.006], [-3.964, 4.369, 9.006], [-1.982, 2.185, 9.006], [0.0, 0.0, 9.006], [-14.234, 7.178, 9.006], [-12.252, 4.993, 9.006], [-8.108, 4.681, 9.006], [-6.126, 2.497, 9.006], [-4.144, 0.312, 9.006], [-5.766, 10.611, 9.006], [-3.784, 8.426, 9.006], [-10.27, 2.809, 9.006], [-8.288, 0.624, 9.006], [-6.306, -1.56, 9.006], [-7.928, 8.738, 9.006], [-5.946, 6.554, 9.006], [-12.072, 9.05, 9.006], [-10.09, 6.866, 9.006], [-14.324, 5.149, 7.0], [-12.342, 2.965, 7.0], [-10.36, 0.78, 7.0], [-3.874, 6.398, 7.0], [-1.892, 4.213, 7.0], [-12.523, -1.092, 7.0], [-14.144, 9.206, 7.0], [-12.162, 7.022, 7.0], [-8.018, 6.71, 7.0], [-6.036, 4.525, 7.0], [-4.054, 2.341, 7.0], [-2.072, 0.156, 7.0], [-3.694, 10.455, 7.0], [-10.18, 4.837, 7.0], [-8.198, 2.653, 7.0], [-6.216, 0.468, 7.0], [-7.838, 10.767, 7.0], [-5.856, 8.582, 7.0], [-8.378, -1.404, 7.0], [-10.0, 8.894, 7.0]]}, "structure_after_dft": {"cell_A": [[-3.604, 12.483, 0.0], [-12.613, -3.121, 0.0], [0.0, 0.0, 33.324]], "symbols": ["Zr", "Zr", "N", "N", "Cl", "Cl", "Zr", "Zr", "N", "N", "Cl", "Cl", "Zr", "Zr", "N", "N", "Cl", "Cl", "Zr", "Zr", "N", "N", "Cl", "Cl", "Zr", "Zr", "N", "N", "Cl", "Cl", "Zr", "Zr", "N", "N", "Cl", "Cl", "Zr", "Zr", "N", "N", "Cl", "Cl", "Zr", "Zr", "N", "N", "Cl", "Cl", "Zr", "Zr", "N", "N", "Cl", "Cl", "Zr", "Zr", "N", "N", "Cl", "Cl", "Zr", "Zr", "N", "N", "Cl", "Cl", "Zr", "Zr", "N", "N", "Cl", "Cl", "Zr", "Zr", "N", "N", "Cl", "Cl", "Zr", "Zr", "N", "N", "Cl", "Cl", "Zr", "Zr", "N", "N", "Cl", "Cl", "Ag", "Ag", "Ag", "Ag", "Ag", "Ag", "Ag", "Ag", "Ag", "Ag", "Ag", "Ag", "Ag", "Ag", "Ag", "Ag", "Ag", "Ag", "Ag", "Ag", "Ag", "Ag", "Ag", "Ag", "Ag", "Ag", "Ag", "Ag", "Ag", "Ag", "Ag", "Ag", "Ag", "Ag", "Ag", "Ag", "Ag", "Ag", "Ag", "Ag", "Ag", "Ag", "Ag", "Ag", "Ag", "Ag", "Ag", "Ag", "Ag", "Ag", "Ag", "Ag", "Ag", "Ag", "Ag", "Ag", "Ag", "Ag", "Ag", "Ag", "Ag", "Ag", "Ag", "Ag", "Ag", "Ag", "Ag", "Ag", "Ag", "Ag", "Ag", "Ag", "Ag", "Ag", "Ag", "Ag", "Ag", "Ag", "Ag", "Ag", "Ag", "Ag", "Ag", "Ag", "Ag", "Ag", "Ag", "Ag", "Ag", "Ag", "Ag", "Ag", "Ag", "Ag", "Ag", "Ag", "Ag", "Ag", "Ag", "Ag", "Ag", "Ag", "Ag", "Ag", "Ag", "Ag", "Ag", "Ag", "Ag", "Ag", "Ag", "Ag", "Ag", "Ag", "Ag", "Ag", "Ag", "Ag", "Ag", "Ag"], "positions_A": [[-15.657, 8.554, 24.478], [-13.855, 9.596, 21.877], [-15.656, 8.552, 22.297], [-13.855, 9.595, 24.028], [-15.657, 10.634, 26.284], [-15.651, 10.63, 20.018], [-17.458, 11.675, 24.479], [-15.657, 12.718, 21.88], [-17.457, 11.675, 22.298], [-15.656, 12.716, 24.031], [-17.458, 13.755, 26.286], [-17.453, 13.76, 20.022], [-19.26, 14.797, 24.481], [-17.458, 15.836, 21.882], [-19.26, 14.798, 22.3], [-17.458, 15.837, 24.033], [-19.261, 16.878, 26.286], [-19.265, 16.88, 20.019], [-12.053, 8.554, 24.478], [-10.253, 9.598, 21.877], [-12.054, 8.552, 22.297], [-10.252, 9.596, 24.028], [-12.054, 10.635, 26.284], [-12.055, 10.63, 20.02], [-13.855, 11.675, 24.48], [-12.055, 12.718, 21.88], [-13.856, 11.677, 22.298], [-12.054, 12.717, 24.03], [-13.854, 13.755, 26.287], [-13.853, 13.764, 20.023], [-15.656, 14.797, 24.483], [-13.854, 15.834, 21.884], [-15.656, 14.799, 22.303], [-13.853, 15.836, 24.034], [-15.656, 16.877, 26.287], [-15.657, 16.88, 20.024], [-17.458, 17.917, 24.481], [-15.655, 18.955, 21.881], [-17.458, 17.916, 22.301], [-15.656, 18.956, 24.031], [-17.459, 19.999, 26.284], [-17.46, 19.993, 20.022], [-8.45, 8.555, 24.478], [-6.65, 9.596, 21.878], [-8.452, 8.554, 22.297], [-6.649, 9.596, 24.028], [-8.45, 10.636, 26.284], [-8.458, 10.635, 20.019], [-10.252, 11.676, 24.479], [-8.451, 12.716, 21.878], [-10.253, 11.678, 22.298], [-8.45, 12.716, 24.029], [-10.25, 13.755, 26.286], [-10.25, 13.764, 20.019], [-12.051, 14.797, 24.482], [-10.249, 15.835, 21.881], [-12.05, 14.798, 22.302], [-10.249, 15.837, 24.031], [-12.051, 16.878, 26.286], [-12.049, 16.878, 20.024], [-13.853, 17.917, 24.481], [-12.051, 18.957, 21.879], [-13.852, 17.915, 22.301], [-12.051, 18.958, 24.03], [-13.854, 19.999, 26.284], [-13.856, 19.99, 20.021], [-4.847, 8.556, 24.479], [-3.044, 9.593, 21.88], [-4.848, 8.556, 22.299], [-3.045, 9.594, 24.03], [-4.847, 10.636, 26.284], [-4.852, 10.636, 20.019], [-6.648, 11.676, 24.478], [-4.846, 12.716, 21.877], [-6.649, 11.677, 22.297], [-4.846, 12.716, 24.028], [-6.647, 13.756, 26.284], [-6.642, 13.758, 20.016], [-8.447, 14.797, 24.479], [-6.646, 15.838, 21.878], [-8.446, 14.796, 22.299], [-6.646, 15.837, 24.029], [-8.448, 16.877, 26.285], [-8.442, 16.878, 20.021], [-10.249, 17.918, 24.48], [-8.448, 18.959, 21.879], [-10.249, 17.916, 22.299], [-8.448, 18.959, 24.03], [-10.251, 19.999, 26.284], [-10.255, 19.994, 20.018], [-5.761, 10.611, 17.15], [-3.782, 8.424, 17.146], [-1.804, 6.237, 17.138], [-7.927, 8.743, 17.141], [-5.949, 6.557, 17.145], [-3.968, 4.37, 17.149], [-1.983, 2.187, 17.145], [0.001, 0.005, 17.144], [-12.072, 9.059, 17.142], [-10.091, 6.87, 17.147], [-8.109, 4.679, 17.148], [-6.125, 2.491, 17.145], [-4.141, 0.31, 17.141], [-14.233, 7.18, 17.148], [-12.252, 4.989, 17.148], [-10.27, 2.799, 17.138], [-8.287, 0.621, 17.139], [-6.303, -1.558, 17.147], [-12.436, 0.934, 17.146], [-10.451, -1.243, 17.144], [-2.072, 0.156, 15.165], [-3.694, 10.455, 15.165], [-14.324, 5.149, 15.165], [-7.838, 10.767, 15.165], [-5.856, 8.582, 15.165], [-3.874, 6.398, 15.165], [-1.892, 4.213, 15.165], [-12.523, -1.092, 15.165], [-8.378, -1.404, 15.165], [-10.0, 8.894, 15.165], [-8.018, 6.71, 15.165], [-6.036, 4.525, 15.165], [-4.054, 2.341, 15.165], [-14.144, 9.206, 15.165], [-12.162, 7.022, 15.165], [-10.18, 4.837, 15.165], [-8.198, 2.653, 15.165], [-6.216, 0.468, 15.165], [-12.342, 2.965, 15.165], [-10.36, 0.78, 15.165], [-1.982, 2.185, 13.134], [0.0, 0.0, 13.134], [-14.234, 7.178, 13.134], [-4.144, 0.312, 13.134], [-5.766, 10.611, 13.134], [-3.784, 8.426, 13.134], [-1.802, 6.242, 13.134], [-12.433, 0.936, 13.134], [-8.288, 0.624, 13.134], [-6.306, -1.56, 13.134], [-7.928, 8.738, 13.134], [-5.946, 6.554, 13.134], [-3.964, 4.369, 13.134], [-10.451, -1.248, 13.134], [-12.072, 9.05, 13.134], [-10.09, 6.866, 13.134], [-8.108, 4.681, 13.134], [-6.126, 2.497, 13.134], [-12.252, 4.993, 13.134], [-10.27, 2.809, 13.134], [-1.892, 4.213, 11.116], [-12.523, -1.092, 11.116], [-14.144, 9.206, 11.116], [-4.054, 2.341, 11.116], [-2.072, 0.156, 11.116], [-3.694, 10.455, 11.116], [-14.324, 5.149, 11.116], [-12.342, 2.965, 11.116], [-8.198, 2.653, 11.116], [-6.216, 0.468, 11.116], [-7.838, 10.767, 11.116], [-5.856, 8.582, 11.116], [-3.874, 6.398, 11.116], [-10.36, 0.78, 11.116], [-8.378, -1.404, 11.116], [-10.0, 8.894, 11.116], [-8.018, 6.71, 11.116], [-6.036, 4.525, 11.116], [-12.162, 7.022, 11.116], [-10.18, 4.837, 11.116], [-14.415, 3.121, 9.09], [-12.433, 0.936, 9.09], [-10.451, -1.248, 9.09], [-3.964, 4.369, 9.09], [-1.982, 2.185, 9.09], [0.0, 0.0, 9.09], [-14.234, 7.178, 9.09], [-12.252, 4.993, 9.09], [-8.108, 4.681, 9.09], [-6.126, 2.497, 9.09], [-4.144, 0.312, 9.09], [-5.766, 10.611, 9.09], [-3.784, 8.426, 9.09], [-10.27, 2.809, 9.09], [-8.288, 0.624, 9.09], [-6.306, -1.56, 9.09], [-7.928, 8.738, 9.09], [-5.946, 6.554, 9.09], [-12.072, 9.05, 9.09], [-10.09, 6.866, 9.09], [-14.324, 5.149, 7.104], [-12.342, 2.965, 7.104], [-10.36, 0.78, 7.104], [-3.874, 6.398, 7.104], [-1.892, 4.213, 7.104], [-12.523, -1.092, 7.104], [-14.144, 9.206, 7.104], [-12.162, 7.022, 7.104], [-8.018, 6.71, 7.104], [-6.036, 4.525, 7.104], [-4.054, 2.341, 7.104], [-2.072, 0.156, 7.104], [-3.694, 10.455, 7.104], [-10.18, 4.837, 7.104], [-8.198, 2.653, 7.104], [-6.216, 0.468, 7.104], [-7.838, 10.767, 7.104], [-5.856, 8.582, 7.104], [-8.378, -1.404, 7.104], [-10.0, 8.894, 7.104]]}}], "notes_on_the_results": {"notes": ["in the slab's own method the sheet's conduction edge lies at −0.14 eV from the Fermi level, so with 0.1 eV of smearing electrons enter that band and hold the Fermi level there; the electron barrier uses HSE06's edge with its spin–orbit shift, which lies at +0.26 eV from that one"]}, "run_times": ["starting structure from the learned potential PET-MAD, 2 runs (190 to 210 atoms): 72 to 75 s each on 16 vCPUs (AMD EPYC).", "r²SCAN+rVV10 relaxation in our DFT code, 2 runs (190 to 210 atoms): 1,358 to 1,734 s each on 60 vCPUs (AMD EPYC).", "r²SCAN+rVV10 single point in our DFT code, 2 runs (190 to 210 atoms): 311 to 444 s each on 60 vCPUs (AMD EPYC).", "r²SCAN+rVV10 single points on the whole and its two parts in our DFT code, 2 runs (190 to 210 atoms): 464 to 660 s each on 60 vCPUs (AMD EPYC, Intel Xeon)."]}